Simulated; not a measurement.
{"formula": "Sc7V9O24", "space_group": "P1", "property": "effective masses", "method": {"name": "r²SCAN+U without spin–orbit coupling or phonons, as the bare bands' conductivity masses, averaged over each edge's carriers at 300 K", "program": "The DFT code and BoltzTraP2 26.3.1"}, "notes": ["A carrier's mass is the harmonic mean over directions.", "The distance to the next band is the least at one k-point, among the states within 0.1 eV of the edge.", "A density-of-states mass is that of one band with both spins which would hold as many carriers.", "The moments are held in their order, which a real crystal may have lost at 300 K. Another order, even of nearly the same energy, can halve or double a heavy mass.", "Values are capped at 50 mₑ. A heavier mass is only rough, and the interpolation's noise can make it far too light.", "These masses can depend strongly on the U, and with the same U two codes differed by a quarter in one of our tests. Real carriers in such a crystal may hop as small polarons, which are left out.", "Coordinates of k are in the reciprocal axes of the conventional cell.", "The remaining notes are on the crystal's structure and ground state.", "In our tests on oxides, the gap in r²SCAN with a U missed measured ones by 0.5 eV on average, and was about as often too wide as too narrow.", "r²SCAN+U can choose the wrong magnetic order, or give one to a crystal that really has none."], "caution": "Some of these results are doubtful; see the notes after them.", "structure": {"cell": {"a": 8.275, "b": 8.294, "c": 8.337, "alpha": 109.56, "beta": 109.8, "gamma": 108.78}, "sites": [["Sc", "1a", 0, 0, 0], ["Sc", "1a", 0.0405, 0.2144, 0.7518], ["Sc", "1a", 0.2498, 0.4637, 0.2855], ["Sc", "1a", 0.4938, 0.9976, 0.4994], ["Sc", "1a", 0.5287, 0.7836, 0.8189], ["Sc", "1a", 0.7466, 0.9583, 0.2851], ["Sc", "1a", 0.8196, 0.533, 0.7856], ["V", "1a", 0.0342, 0.7137, 0.2557], ["V", "1a", 0.0669, 0.4973, 0.5665], ["V", "1a", 0.2821, 0.7479, 0.0345], ["V", "1a", 0.286, 0.2492, 0.5353], ["V", "1a", 0.3151, 0.0295, 0.7827], ["V", "1a", 0.5314, 0.2784, 0.3124], ["V", "1a", 0.5671, 0.4929, 0.0681], ["V", "1a", 0.7802, 0.2508, 0.0401], ["V", "1a", 0.7881, 0.7426, 0.5316], ["O", "1a", 0.0099, 0.2604, -0.0016], ["O", "1a", 0.0136, 0.4954, 0.3151], ["O", "1a", 0.0157, 0.2185, 0.4906], ["O", "1a", 0.064, 0.9766, 0.7762], ["O", "1a", 0.0581, 0.4851, 0.8125], ["O", "1a", 0.0618, 0.7933, 0.0564], ["O", "1a", 0.2301, 0.9808, 0.5028], ["O", "1a", 0.2586, 0.2031, 0.2612], ["O", "1a", 0.2629, 0.7759, 0.787], ["O", "1a", 0.292, 0.7134, 0.2711], ["O", "1a", 0.3293, 0.5119, 0.5714], ["O", "1a", 0.3299, 0.2937, 0.8127], ["O", "1a", 0.5035, 0.6965, 0.0257], ["O", "1a", 0.5145, 0.0184, 0.2575], ["O", "1a", 0.5168, 0.5177, 0.2905], ["O", "1a", 0.5547, 0.0158, 0.7649], ["O", "1a", 0.5498, 0.287, 0.5774], ["O", "1a", 0.5456, 0.2291, 0.0674], ["O", "1a", 0.7396, 0.7394, 0.7533], ["O", "1a", 0.7491, 0.9756, 0.5454], ["O", "1a", 0.7744, 0.4727, -0.0041], ["O", "1a", 0.7922, 0.0247, 0.082], ["O", "1a", 0.8149, 0.505, 0.5158], ["O", "1a", 0.8297, 0.7479, 0.3082]], "relaxed_in": "r²SCAN+U (U = 1 eV on V)", "starting_structure": "a calculated one from the Materials Project"}, "values": {"electron_mass_mₑ": 25, "electron_masses_by_direction_mₑ": {"at 6° from [101]": 15, "at 20° from the normal to the ac plane": 27, "at 15° from [11−1]": "over 50"}, "electron_density_of_states_mass_mₑ": 9.0, "effective_density_of_conduction_states_at_300_K_per_cm3": 6.7e+20, "conduction_bottom_at": "zone-boundary point k = (0.5, 0.5, −0.5)", "distance_to_the_next_conduction_band_of_its_spin_eV": 0.01, "distance_to_the_conduction_bottom_of_the_other_spin_eV": 0.93, "hole_mass_mₑ": 22, "hole_masses_by_direction_mₑ": {"at 15° from [111]": 11, "at 10° from c": 30, "at 9° from [1−10]": "over 50"}, "hole_density_of_states_mass_mₑ": 10, "effective_density_of_valence_states_at_300_K_per_cm3": 7.9e+20, "valence_top_at": "near k = (0.12, 0, 0.25)", "distance_to_the_next_valence_band_of_its_spin_eV": 0.05, "distance_to_the_valence_top_of_the_other_spin_eV": 2.36}, "ground_state": {"method": "r²SCAN+U", "program": "dft", "energy_above_hull_meV_per_atom": 13, "magnetic_order": "ferromagnetic", "kind_of_order_is_decided_in_this_method": false}, "notes_on_the_results": {"notes": ["Electrons, whose edge lies at the zone-boundary point k = (0.5, 0.5, −0.5): 15.2 mₑ at 6° from [101], 26.7 at 20° from the normal to the ac plane and 56 at 15° from [11−1], with a harmonic mean of 24.8. Their density-of-states mass, that of one band with both spins which would hold as many carriers as all their valleys do, is 8.97 mₑ. At the edge's own wavevector, the next band of its spin lies 0.01 eV higher. Among the states within 0.1 eV of the edge, that vertical distance is no smaller. The other spin's edge lies about 0.93 eV higher.", "Holes, whose edge lies at a point near k = (0.12, 0, 0.25): 11.0 mₑ at 15° from [111], 30.5 at 10° from c and 63 at 9° from [1−10], with a harmonic mean of 21.5. Their density-of-states mass, that of one band with both spins which would hold as many carriers as all their valleys do, is 9.98 mₑ. At the edge's own wavevector, the next band of its spin lies 0.15 eV lower. Among the states within 0.1 eV of the edge, that vertical distance falls to about 0.05 eV. The other spin's edge lies about 2.36 eV lower.", "The gap of these bands, 1.04 eV, is well under HSE06's, 2.53, but HSE06 can overstate the gaps of such compounds, so either may be the nearer.", "The remaining notes are on the crystal's structure and ground state.", "The magnetic order is undecided, since the lowest states are too close to rank with confidence.", "The gap depends on the order: in r²SCAN+U and on the same k-points, another state, with opposed spins and no net moment, has a gap that is 0.09 eV wider."], "on_the_method": {"known_error": "We have no test on magnets or on bands as narrow as its electrons' and holes', whose masses depend strongly on the functional and the U, and whose real carriers often hop as small polarons."}}, "run_times": {"this_property": ["r²SCAN+U single point with band energies, 5 runs (40 atoms, 96 k-points, spin-polarised): from 1.8 min (bands at 1 k-point) to 6.6 min (bands at 320 k-points) on 16 vCPUs, summing to 23 min.", "BoltzTraP2, band interpolation and Boltzmann transport (40 atoms, 13 bands, 321 irreducible k-points): 7 s on 4 vCPUs (AMD EPYC).", "Together these used 6.2 vCPU-hours."]}}